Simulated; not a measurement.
{"formula": "Fe2VAl", "space_group": "Fm-3m", "property": "elastic stiffness", "method": {"name": "r²SCAN, from the stresses under strains of about 1% with the atoms relaxed, at 0 K", "program": "dft", "known_error": "In our tests of r²SCAN on semiconductors and insulators without moments, the bulk modulus was typically 6% from the measured one (167 crystals), and the shear modulus 4%, mostly too high (57)."}, "notes": ["The constants are the independent ones, in Voigt's notation.", "The first three moduli are a polycrystal's, as Hill's means of Reuss's and Voigt's bounds, and they give the sound speeds and the Debye temperature. The hydrostatic bulk modulus is a single crystal's, in the limit of zero pressure. The minimum conductivity is Cahill's estimate of what vibrations alone would carry in the same solid fully disordered, at high temperature, and isn't the crystal's.", "An elastically stable crystal can still have unstable vibrations.", "The remaining notes are on the crystal's structure and ground state.", "In an intermetallic compound, boride, carbide or silicide of a transition metal, the gap in r²SCAN can be too wide as well as too narrow."], "structure": {"cell": {"a": 5.657}, "sites": [["Fe", "8c", 0.25, 0.25, 0.25], ["V", "4a", 0, 0, 0], ["Al", "4b", 0.5, 0.5, 0.5]], "relaxed_in": "r²SCAN", "starting_structure": "a calculated one from the Materials Project"}, "values": {"bulk_modulus_GPa": 239, "shear_modulus_GPa": 164, "young_modulus_GPa": 400, "poisson_ratio": 0.22, "elastically_stable": true, "elastic_constants_GPa": {"C11": 459, "C12": 129, "C44": 163}, "density_g_per_cm3": 6.96, "hydrostatic_bulk_modulus_GPa": 239, "bulk_modulus_bounds_GPa": [239, 239], "shear_modulus_bounds_GPa": [164, 164], "universal_anisotropy_index": 0.0, "bulk_over_shear_modulus": 1.46, "young_moduli_along_x_y_z_GPa": [402, 402, 402], "linear_compressibilities_along_x_y_z_per_TPa": [1.39, 1.39, 1.39], "longitudinal_sound_speed_km_per_s": 8.11, "transverse_sound_speed_km_per_s": 4.85, "mean_sound_speed_km_per_s": 5.37, "debye_temperature_K": 712, "minimum_lattice_thermal_conductivity_W_per_m_K": 2.0}, "ground_state": {"method": "r²SCAN", "program": "dft", "energy_above_hull_meV_per_atom": 0, "magnetic_order": "none"}, "run_times": {"this_property": ["r²SCAN relaxation in a fixed cell for the elastic constants, 2 runs (4 atoms, 18×18×18 k-mesh, 3 steps): 18 to 20 s each on 16 vCPUs (AMD EPYC)."]}}